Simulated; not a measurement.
{"formula": "CmSiO4", "space_group": "I4_1/amd", "property": "band gap", "method": {"name": "HSE06, without phonons or spin–orbit coupling", "program": "The DFT code, with its own PAW data", "known_error": "We have no test on such magnets, and in our tests on four magnetic dioxides of actinides HSE06 missed the measured gap by 0.3 eV on average."}, "notes": ["HSE06 with spin–orbit coupling isn't set up here for magnets.", "The remaining notes are on the crystal's structure and ground state.", "Nearly all the compounds of Cm from which the hull is built are copies of like elements' compounds, so a missing competing phase is likelier than usual.", "A partly filled 5f shell has several states in r²SCAN, and a calculation can end in one that is up to 0.1 eV per atom above the lowest, with another gap and another ranking of the magnetic orders.", "The ground state's moments on curium are the spins alone, without the orbital moments that spin–orbit coupling brings. The real moments on curium, and their order, may be quite different, or they may vanish.", "r²SCAN can choose the wrong magnetic order in a metal."], "caution": "The crystal's structure or ground state is in some doubt; see the notes after the results.", "structure": {"origin_choice": 2, "cell": {"a": 6.997, "c": 6.27}, "sites": [["Cm", "4a", 0, 0.75, 0.125], ["Si", "4b", 0, 0.25, 0.375], ["O", "16h", 0, 0.0718, 0.2081]], "relaxed_in": "r²SCAN", "starting_structure": "a guess, made by putting other elements into another crystal's structure, with its cell estimated from like compounds, by learned potentials and a fit to DFT's volumes"}, "values": {"band_gap_eV": 0.26, "gap_type": null, "least_direct_gap_eV": null, "band_gap_with_spin_orbit_eV": null}, "ground_state": {"method": "r²SCAN", "program": "dft", "energy_above_hull_meV_per_atom": 101, "band_gap_eV": 0.0, "band_gap_with_spin_orbit_eV": 0.0, "magnetic_order": "ferromagnetic"}, "notes_on_the_results": {"notes": ["By itself the majority spin has a gap of 0.26 eV, and the minority spin one of 6.46.", "The band edges were sought over the whole zone, but the least direct gap wasn't.", "HSE06's state is the lowest that the DFT code found in a search among other orbitals, spin states and valences, in the ground state's cell and magnetic order.", "It lies 1.7 meV per atom below the state that HSE06 reaches without a search, which over the whole zone has no gap, or one under 0.05 eV.", "So the result hangs on a very small difference in energy.", "Its electrons have less symmetry than the structure, which wasn't relaxed in that state.", "A distortion would probably widen the gap.", "The search can miss a lower state, and doesn't try orders of the charges or orbitals that need a larger cell.", "The gap is from a k-mesh of 125 points, and is 2% wider on one of 343.", "The remaining notes are on the crystal's structure and ground state.", "r²SCAN puts the filled 5f levels of curium too high and the empty ones too low, which can close a gap, and then makes its magnetic order unreliable. Such salts are usually insulators, so the real crystal may well have a gap.", "Spin–orbit coupling takes the ground state's density of states at the Fermi level from 0.40 to 0.61 per eV per atom. So large a change may come from a sharp peak, and is then unreliable."]}, "run_times": {"this_property": ["HSE06 single point (12 atoms, 5×5×5 k-mesh, spin-polarised): 38 s on 16 vCPUs (Intel Xeon).", "HSE06 search for a lower state of the electrons (12 atoms, 5×5×5 k-mesh, spin-polarised): 10 min on 16 vCPUs (Intel Xeon).", "HSE06 single point with a search for the band edges (12 atoms, 5×5×5 k-mesh, spin-polarised): 36 s on 16 vCPUs (Intel Xeon).", "HSE06 single point with a search for the band edges, on a denser k-mesh (12 atoms, 7×7×7 k-mesh, spin-polarised): 2.0 min on 16 vCPUs (Intel Xeon).", "HSE06 single point, repeated for the band edges of the state without a search (12 atoms, 5×5×5 k-mesh, spin-polarised): 33 s on 16 vCPUs (Intel Xeon).", "HSE06 single point for the band edges of the state without a search (12 atoms, 5×5×5 k-mesh, spin-polarised): 24 s on 16 vCPUs (Intel Xeon).", "Together these used 3.9 vCPU-hours."]}}